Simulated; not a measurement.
{"material": "Zr₂Co on InP(001)", "family": "metallic compounds on III–V and II–VI semiconductors", "design": {"semiconductor": "InP", "face": "(001)", "contact": "Zr2Co"}, "name": "Zr₂Co on InP(001)", "semiconductor": "InP", "semiconductor_face": "(001)", "contact": "Zr2Co", "contact_structure": "relaxed from COD 1524514", "contact_space_group": "I4/mcm", "spin": "parallel moments", "terminating_element": null, "segregated_element": null, "method": "Periodic cells of alternating semiconductor and contact, each with two interfaces and its own orientation of the contact, which takes the strain. The learned potential PET-MAD chose each cell's endings and arrangement. Our DFT code then relaxed all but the semiconductor's middle in r²SCAN (PAW, 480 eV). A barrier joins r²SCAN's Fermi level to the bulk's HSE06 band edges through the electrostatic potential in that middle, with spin–orbit coupling in the valence edge. It and the interface energy are means of the cell's two interfaces. The interface energy is against the bulk semiconductor and the strained contact, whose strain energy is the learned potential's, at the chemical potentials given, which are in the middle of any range that is left free, and against the pure element for any added atoms. That with no reservoir has each cell at the potentials that favour it least, of those that the two crystals allow. A relaxation has settled once its forces are under 0.12 eV/Å and the next step promises under 0.03 eV, or once they are under 0.35 eV/Å and two steps have gained under 0.03 eV.", "check_against_measurements": {"summary": "This method failed its comparison with measurements on such contacts. Against 47 published barriers of cleanly laid contacts on III–V crystals, nearly all pure metals and two on an antimony-covered face, it was 0.30 eV off (root mean square), and 0.19 eV too low on average. The difference between two contacts on one crystal was 0.22 eV off, which is worse than the 0.17 eV of predicting none, though the difference between two semiconductors under one metal did beat that. These compounds, the ordered alloys and interface energies are unchecked. So these values are this method's, and aren't known to be a real contact's.", "properties": {}}, "notes": ["every interface is clean and at 0 K; the search lets the outer 3 to 4 Å of each crystal mix, which for a reactive metal can take up most or all of the contact, as that may be only 11 Å thick", "the search is short and can miss the lowest arrangement, and the barriers have no image lowering or band bending", "the k-mesh is shifted to leave out the zone's centre, so states at a band's very edge aren't sampled; a negative barrier means that the Fermi level lies in the band, and its size is rough", "VASP supplied the band edges' small steps from the k-mesh to the true extrema, and the spin–orbit shift", "the learned potential has no spin; in r²SCAN the moments were set parallel and no other order was tried, though the real crystal may be antiferromagnetic or nonmagnetic"], "caution": "Some of these results are doubtful; see the notes after them.", "electron_barrier_eV": 0.15, "hole_barrier_eV": 1.19, "hse06_band_gap_eV": 1.34, "interface_energy_J_per_m2": -1.39, "interface_energy_with_no_reservoir_J_per_m2": -1.07, "values_are": "means over the cells", "cells_without_a_result": 2, "barrier_standard_error_eV": 0.1, "barrier_standard_error_is": "from the 0.14 eV by which such a contact's cells usually scatter", "chemical_potentials_against_the_elements_eV": {"In": -0.38, "P": -0.38, "Zr": -0.13, "Co": -0.27}, "cells": [{"contact_face": "(100)", "contact_strains_percent": [6.1, -6.4], "area_angstrom2": 69.7, "formula": "Co17In32P39Zr32", "electron_barrier_eV": 0.1, "hole_barrier_eV": 1.23, "interface_energy_J_per_m2": -1.49, "rough_electron_barriers_at_the_semiconductors_upper_and_lower_faces_from_the_field_in_its_middle_eV": [0.18, 0.02], "k_mesh": [4, 4, 1], "largest_force_eV_per_angstrom": 0.092, "relaxation_settled": true, "thickest_mixed_layer_angstrom": 2.7, "contact_atoms": 49, "contact_atoms_over_3.6_angstrom_from_the_semiconductors": 17, "structure_from_the_learned_potential": {"lattice_angstrom": [[8.349, 0.0, 0.0], [0.0, 8.349, 0.0], [-2.417, 1.252, 37.454]], "species": ["Zr", "Zr", "Zr", "Zr", "Zr", "Zr", "Zr", "Zr", "P", "P", "P", "P", "P", "Co", "Co", "Zr", "Co", "Co", "Zr", "P", "Zr", "Zr", "In", "In", "In", "In", "P", "P", "P", "P", "In", "In", "In", "In", "P", "P", "P", "P", "In", "In", "In", "In", "P", "P", "P", "P", "In", "In", "In", "In", "P", "P", "P", "P", "In", "In", "In", "In", "P", "P", "P", "P", "In", "In", "In", "In", "P", "P", "P", "P", "In", "In", "In", "In", "P", "P", "P", "P", "In", "In", "In", "In", "Zr", "Co", "P", "P", "Co", "P", "Zr", "Zr", "Zr", "P", "Co", "P", "Co", "Co", "Zr", "Zr", "Zr", "Zr", "Zr", "Zr", "Zr", "Zr", "Co", "Co", "Co", "Co", "Zr", "Zr", "Zr", "Zr", "Zr", "Zr", "Zr", "Zr", "Co", "Co", "Co", "Co"], "cartesian_positions_angstrom": [[6.195, 5.357, -16.087], [1.997, 1.287, -15.96], [1.443, 4.835, -15.74], [5.539, 0.642, -15.675], [8.239, 7.562, -15.12], [7.606, 2.522, -14.827], [4.196, 3.445, -14.723], [3.504, 6.812, -14.597], [3.667, 0.936, -13.926], [1.64, 3.044, -13.805], [6.266, 4.507, -13.605], [1.242, 6.348, -13.394], [6.937, 0.398, -13.173], [6.062, 6.644, -12.999], [2.673, 4.826, -12.807], [1.295, 0.632, -12.775], [5.846, 2.376, -12.789], [3.268, 2.405, -12.381], [0.038, 4.345, -12.254], [4.029, 6.371, -12.021], [4.785, 0.4, -11.548], [4.819, 4.075, -11.24], [7.231, 2.121, -10.507], [7.006, 6.364, -10.515], [1.713, 6.03, -10.336], [1.997, 2.167, -10.204], [6.252, 0.067, -9.094], [6.25, 4.219, -8.939], [2.079, 8.234, -8.952], [2.156, 4.155, -8.652], [4.279, 4.166, -7.279], [4.175, 8.322, -7.466], [-0.032, 4.195, -7.339], [-0.003, 8.364, -7.439], [4.2, 6.295, -5.909], [4.194, 2.022, -5.926], [-0.025, 6.302, -5.92], [-0.018, 2.074, -5.928], [6.262, 2.087, -4.428], [6.262, 6.262, -4.428], [2.087, 2.087, -4.428], [2.087, 6.262, -4.428], [6.262, 4.174, -2.952], [6.262, 0.0, -2.952], [2.087, 4.174, -2.952], [2.087, 0.0, -2.952], [0.0, 8.349, -1.476], [0.0, 4.174, -1.476], [4.174, 8.349, -1.476], [4.174, 4.174, -1.476], [0.0, 2.087, 0.0], [0.0, 6.262, 0.0], [4.174, 2.087, 0.0], [4.174, 6.262, 0.0], [2.087, 6.262, 1.476], [2.087, 2.087, 1.476], [6.262, 6.262, 1.476], [6.262, 2.087, 1.476], [2.087, 0.0, 2.952], [2.087, 4.174, 2.952], [6.262, 0.0, 2.952], [6.262, 4.174, 2.952], [4.174, 4.174, 4.428], [4.174, 8.349, 4.428], [0.0, 4.174, 4.428], [0.0, 0.0, 4.428], [4.104, 6.259, 5.942], [4.122, 2.084, 5.928], [0.06, 6.262, 5.902], [0.056, 2.091, 5.885], [6.284, 2.164, 7.258], [6.269, 6.211, 7.261], [2.058, 2.091, 7.477], [2.055, 6.25, 7.533], [6.37, 8.341, 8.606], [6.328, 4.215, 8.8], [2.014, 4.146, 9.029], [2.017, 8.335, 9.11], [4.414, 0.693, 9.975], [4.262, 3.833, 10.25], [8.228, 3.591, 10.469], [7.989, 0.482, 10.484], [2.372, 8.059, 11.907], [4.659, 2.047, 12.104], [3.923, 5.866, 12.193], [2.592, 2.456, 12.264], [7.489, 2.066, 12.45], [7.89, 6.638, 12.51], [5.588, 7.956, 12.616], [6.169, 4.445, 12.752], [1.422, 4.793, 12.954], [0.895, 1.14, 13.543], [3.756, 3.922, 13.702], [5.8, 2.004, 13.961], [1.234, 7.231, 14.02], [7.421, 0.135, 14.183], [3.185, 1.599, 14.744], [3.692, 6.584, 14.82], [8.05, 2.77, 15.135], [7.416, 6.03, 15.199], [5.223, 3.939, 15.948], [5.836, 0.333, 16.099], [1.863, 4.563, 16.073], [1.079, 8.299, 16.279], [5.572, 6.299, 17.192], [1.405, 2.293, 17.248], [3.474, 0.128, 17.188], [7.678, 4.318, 17.25], [7.929, 6.63, 18.428], [3.737, 2.476, 18.306], [3.189, 6.121, 18.216], [7.401, 1.939, 18.363], [5.272, 8.178, 19.223], [1.161, 4.025, 19.321], [1.703, 0.375, 19.495], [5.812, 4.581, 19.347], [5.485, 2.189, 20.383], [1.372, 6.365, 20.605], [3.484, 4.205, 20.435], [7.647, 0.091, 20.412]]}, "structure_relaxed_in_r2scan": {"lattice_angstrom": [[8.349, 0.0, 0.0], [0.0, 8.349, 0.0], [-2.395, 1.201, 37.515]], "species": ["Zr", "Zr", "Zr", "Zr", "Zr", "Zr", "Zr", "Zr", "P", "P", "P", "P", "P", "Co", "Co", "Zr", "Co", "Co", "Zr", "P", "Zr", "Zr", "In", "In", "In", "In", "P", "P", "P", "P", "In", "In", "In", "In", "P", "P", "P", "P", "In", "In", "In", "In", "P", "P", "P", "P", "In", "In", "In", "In", "P", "P", "P", "P", "In", "In", "In", "In", "P", "P", "P", "P", "In", "In", "In", "In", "P", "P", "P", "P", "In", "In", "In", "In", "P", "P", "P", "P", "In", "In", "In", "In", "Zr", "Co", "P", "P", "Co", "P", "Zr", "Zr", "Zr", "P", "Co", "P", "Co", "Co", "Zr", "Zr", "Zr", "Zr", "Zr", "Zr", "Zr", "Zr", "Co", "Co", "Co", "Co", "Zr", "Zr", "Zr", "Zr", "Zr", "Zr", "Zr", "Zr", "Co", "Co", "Co", "Co"], "cartesian_positions_angstrom": [[6.208, 5.38, -16.093], [1.981, 1.238, -15.985], [1.462, 4.825, -15.728], [5.512, 0.681, -15.677], [8.19, 7.537, -15.095], [7.619, 2.539, -14.912], [4.179, 3.448, -14.725], [3.5, 6.825, -14.658], [3.623, 0.947, -13.937], [1.629, 3.032, -13.794], [6.257, 4.497, -13.645], [1.261, 6.358, -13.417], [6.926, 0.431, -13.179], [6.13, 6.617, -12.999], [2.691, 4.819, -12.878], [1.246, 0.625, -12.773], [5.897, 2.404, -12.812], [3.274, 2.391, -12.361], [0.015, 4.431, -12.317], [4.05, 6.374, -12.082], [4.777, 0.409, -11.598], [4.839, 4.093, -11.255], [7.274, 2.155, -10.52], [7.009, 6.381, -10.472], [1.744, 6.038, -10.352], [1.997, 2.158, -10.201], [6.281, 0.118, -9.098], [6.227, 4.229, -8.923], [2.093, 8.224, -8.935], [2.142, 4.149, -8.643], [4.263, 4.157, -7.265], [4.194, 8.319, -7.473], [-0.048, 4.183, -7.35], [0.008, 8.346, -7.44], [4.196, 6.293, -5.892], [4.19, 2.016, -5.9], [-0.024, 6.287, -5.906], [-0.016, 2.066, -5.919], [6.262, 2.087, -4.428], [6.262, 6.262, -4.428], [2.087, 2.087, -4.428], [2.087, 6.262, -4.428], [6.262, 4.174, -2.952], [6.262, 0.0, -2.952], [2.087, 4.174, -2.952], [2.087, 0.0, -2.952], [0.0, 8.349, -1.476], [0.0, 4.174, -1.476], [4.174, 8.349, -1.476], [4.174, 4.174, -1.476], [0.0, 2.087, 0.0], [0.0, 6.262, 0.0], [4.174, 2.087, 0.0], [4.174, 6.262, 0.0], [2.087, 6.262, 1.476], [2.087, 2.087, 1.476], [6.262, 6.262, 1.476], [6.262, 2.087, 1.476], [2.087, 0.0, 2.952], [2.087, 4.174, 2.952], [6.262, 0.0, 2.952], [6.262, 4.174, 2.952], [4.174, 4.174, 4.428], [4.174, 8.349, 4.428], [0.0, 4.174, 4.428], [0.0, 0.0, 4.428], [4.104, 6.258, 5.918], [4.126, 2.087, 5.915], [0.067, 6.263, 5.886], [0.06, 2.093, 5.88], [6.289, 2.18, 7.266], [6.273, 6.209, 7.24], [2.065, 2.092, 7.486], [2.063, 6.255, 7.528], [6.382, 8.342, 8.584], [6.328, 4.232, 8.793], [2.01, 4.157, 9.009], [2.039, 8.343, 9.078], [4.448, 0.655, 9.999], [4.248, 3.871, 10.272], [8.23, 3.612, 10.471], [8.003, 0.475, 10.48], [2.385, 8.096, 11.906], [4.684, 2.083, 12.105], [3.907, 5.889, 12.224], [2.614, 2.46, 12.248], [7.49, 2.055, 12.44], [7.885, 6.628, 12.531], [5.572, 7.977, 12.674], [6.16, 4.447, 12.75], [1.399, 4.794, 12.999], [0.869, 1.123, 13.542], [3.756, 3.943, 13.709], [5.806, 2.015, 13.974], [1.221, 7.238, 13.988], [7.413, 0.145, 14.217], [3.168, 1.604, 14.725], [3.697, 6.616, 14.875], [8.084, 2.758, 15.131], [7.372, 6.03, 15.211], [5.234, 3.906, 15.918], [5.792, 0.367, 16.107], [1.839, 4.581, 16.128], [1.047, 8.272, 16.259], [5.522, 6.282, 17.154], [1.428, 2.282, 17.248], [3.448, 0.106, 17.181], [7.69, 4.309, 17.26], [7.937, 6.612, 18.448], [3.759, 2.467, 18.304], [3.157, 6.119, 18.312], [7.4, 1.908, 18.369], [5.275, 8.16, 19.246], [1.127, 3.999, 19.366], [1.705, 0.392, 19.483], [5.83, 4.562, 19.368], [5.493, 2.156, 20.41], [1.406, 6.336, 20.609], [3.461, 4.147, 20.48], [7.65, 0.066, 20.448]]}}, {"contact_face": "(110)", "contact_strains_percent": [0.1, -6.4], "area_angstrom2": 69.7, "formula": "Co19In32P39Zr38", "electron_barrier_eV": 0.2, "hole_barrier_eV": 1.14, "interface_energy_J_per_m2": -1.29, "rough_electron_barriers_at_the_semiconductors_upper_and_lower_faces_from_the_field_in_its_middle_eV": [0.08, 0.32], "k_mesh": [4, 4, 1], "largest_force_eV_per_angstrom": 0.161, "relaxation_settled": false, "thickest_mixed_layer_angstrom": 2.2, "contact_atoms": 57, "contact_atoms_over_3.6_angstrom_from_the_semiconductors": 27, "structure_from_the_learned_potential": {"lattice_angstrom": [[-8.349, 0.0, 0.0], [-4.174, -8.349, 0.0], [4.65, 2.588, 39.381]], "species": ["Zr", "Zr", "Zr", "Co", "Co", "Co", "Co", "Co", "Co", "Zr", "Zr", "Zr", "P", "P", "P", "Zr", "Zr", "Zr", "Zr", "P", "P", "Zr", "In", "P", "In", "In", "In", "P", "P", "P", "P", "In", "In", "In", "In", "P", "P", "P", "P", "In", "In", "In", "In", "P", "P", "P", "P", "In", "In", "In", "In", "P", "P", "P", "P", "In", "In", "In", "In", "P", "P", "P", "P", "In", "In", "In", "In", "P", "P", "P", "P", "In", "In", "In", "In", "P", "P", "P", "P", "In", "In", "In", "In", "Zr", "P", "Zr", "Co", "Zr", "P", "P", "P", "P", "Zr", "Zr", "Zr", "Co", "Co", "Co", "Co", "Co", "Co", "Zr", "Zr", "Zr", "Zr", "Zr", "Zr", "Zr", "Zr", "Zr", "Zr", "Zr", "Zr", "Co", "Co", "Co", "Co", "Co", "Co", "Zr", "Zr", "Zr", "Zr", "Zr", "Zr", "Zr", "Zr", "Zr"], "cartesian_positions_angstrom": [[-4.783, -0.93, -16.211], [-4.622, -6.494, -16.114], [-8.944, -3.716, -16.106], [-2.642, -2.416, -15.615], [-6.827, -2.216, -15.569], [-6.908, -7.97, -15.349], [-2.617, -5.119, -15.309], [-10.962, -7.891, -15.262], [-6.866, -5.056, -15.206], [-8.95, -6.466, -14.503], [-4.759, -3.713, -14.475], [-0.649, -0.878, -14.433], [-3.404, -1.37, -13.859], [-5.984, -6.623, -13.832], [-7.604, -3.246, -13.779], [-5.891, -0.924, -13.179], [-1.853, -3.541, -12.957], [-3.574, -6.573, -12.817], [-6.778, -4.929, -12.03], [-4.23, -4.189, -11.978], [-9.105, -6.67, -11.912], [-2.788, -0.066, -11.707], [-8.378, -1.254, -11.557], [-3.132, -2.728, -10.652], [-5.827, -1.926, -10.198], [-5.228, -6.555, -10.098], [-10.714, -6.349, -9.911], [-6.304, -4.26, -9.116], [-2.22, -3.976, -8.968], [-2.033, -0.301, -8.976], [-6.095, -0.047, -8.519], [-0.006, -0.076, -7.344], [-3.931, 0.04, -7.273], [-8.334, -4.102, -7.527], [-4.259, -4.169, -7.405], [-4.191, -6.273, -5.938], [-8.336, -6.165, -5.937], [-8.352, -2.145, -5.89], [-4.171, -2.103, -5.887], [-6.262, -2.087, -4.428], [-2.087, -2.087, -4.428], [-6.262, -6.262, -4.428], [-10.436, -6.262, -4.428], [-10.436, -8.349, -2.952], [-6.262, -8.349, -2.952], [-6.262, -4.174, -2.952], [-2.087, -4.174, -2.952], [-4.174, -4.174, -1.476], [-8.349, -4.174, -1.476], [0.0, 0.0, -1.476], [-4.174, 0.0, -1.476], [-4.174, -2.087, 0.0], [-8.349, -2.087, 0.0], [-4.174, -6.262, 0.0], [-8.349, -6.262, 0.0], [-10.436, -6.262, 1.476], [-6.262, -6.262, 1.476], [-6.262, -2.087, 1.476], [-2.087, -2.087, 1.476], [-2.087, -4.174, 2.952], [-6.262, -4.174, 2.952], [-10.436, -8.349, 2.952], [-6.262, -8.349, 2.952], [-4.174, 0.0, 4.428], [0.0, 0.0, 4.428], [-4.174, -4.174, 4.428], [-8.349, -4.174, 4.428], [-8.338, -6.261, 5.899], [-4.13, -6.253, 5.91], [-4.172, -2.096, 5.912], [-8.399, -2.093, 5.952], [-2.147, -2.122, 7.473], [-6.264, -2.087, 7.337], [-10.396, -6.296, 7.396], [-6.235, -6.267, 7.328], [-2.182, -4.258, 8.93], [-6.277, -8.308, 8.84], [-6.178, -0.08, 8.948], [-6.429, -4.118, 8.944], [-4.349, -5.057, 10.203], [-4.141, -7.915, 10.248], [-8.29, -7.534, 10.301], [-8.549, -4.21, 10.573], [-6.008, -2.361, 11.045], [-3.571, -1.86, 11.12], [-1.294, -1.274, 12.279], [-8.204, -6.062, 12.35], [-2.772, -3.987, 12.468], [-6.73, -7.441, 12.919], [-7.107, -1.051, 13.065], [-10.086, -6.404, 13.085], [-5.4, -4.028, 13.048], [-4.228, -6.767, 13.197], [-4.327, -1.146, 13.568], [-8.011, -3.737, 13.646], [-6.312, -5.702, 14.259], [-2.068, -2.631, 14.551], [-10.57, -7.906, 14.646], [-6.204, -2.273, 14.88], [-2.246, -0.013, 14.826], [-10.473, -5.196, 14.845], [-8.392, -6.678, 15.253], [-8.453, -1.11, 15.377], [-4.214, -3.989, 15.367], [-6.856, -3.947, 16.946], [-11.095, -6.606, 17.01], [-2.835, -1.231, 17.007], [-5.74, -1.045, 17.033], [-9.747, -3.861, 16.997], [-5.677, -6.773, 16.838], [-4.187, -3.91, 18.608], [-8.369, -6.68, 18.55], [-8.443, -1.132, 18.618], [-6.313, -5.298, 19.231], [-10.494, -8.069, 19.311], [-2.142, -2.521, 19.376], [-6.321, -2.527, 19.243], [-10.479, -5.294, 19.352], [-6.334, -8.086, 19.289], [-8.368, -3.919, 20.058], [-4.264, -6.684, 19.973], [-4.24, -1.124, 20.038], [-6.981, -6.628, 21.625], [-6.962, -1.207, 21.61], [-2.728, -3.892, 21.702], [-5.622, -3.918, 21.647], [-9.894, -6.71, 21.614], [-1.53, -1.095, 21.669]]}, "structure_relaxed_in_r2scan": {"lattice_angstrom": [[-8.349, 0.0, 0.0], [-4.174, -8.349, 0.0], [4.767, 2.583, 39.354]], "species": ["Zr", "Zr", "Zr", "Co", "Co", "Co", "Co", "Co", "Co", "Zr", "Zr", "Zr", "P", "P", "P", "Zr", "Zr", "Zr", "Zr", "P", "P", "Zr", "In", "P", "In", "In", "In", "P", "P", "P", "P", "In", "In", "In", "In", "P", "P", "P", "P", "In", "In", "In", "In", "P", "P", "P", "P", "In", "In", "In", "In", "P", "P", "P", "P", "In", "In", "In", "In", "P", "P", "P", "P", "In", "In", "In", "In", "P", "P", "P", "P", "In", "In", "In", "In", "P", "P", "P", "P", "In", "In", "In", "In", "Zr", "P", "Zr", "Co", "Zr", "P", "P", "P", "P", "Zr", "Zr", "Zr", "Co", "Co", "Co", "Co", "Co", "Co", "Zr", "Zr", "Zr", "Zr", "Zr", "Zr", "Zr", "Zr", "Zr", "Zr", "Zr", "Zr", "Co", "Co", "Co", "Co", "Co", "Co", "Zr", "Zr", "Zr", "Zr", "Zr", "Zr", "Zr", "Zr", "Zr"], "cartesian_positions_angstrom": [[-4.79, -0.954, -16.265], [-4.8, -6.496, -16.114], [-8.952, -3.714, -16.152], [-2.634, -2.477, -15.553], [-6.828, -2.174, -15.532], [-7.015, -8.252, -15.05], [-2.628, -5.182, -15.283], [-10.967, -7.854, -15.325], [-6.901, -4.797, -15.011], [-8.862, -6.488, -14.591], [-4.739, -3.714, -14.441], [-0.62, -0.917, -14.481], [-3.355, -1.598, -13.7], [-6.115, -6.62, -13.85], [-7.539, -3.08, -13.67], [-5.798, -0.828, -13.214], [-1.698, -3.686, -12.952], [-3.55, -6.564, -12.942], [-6.753, -4.892, -12.02], [-4.137, -4.266, -11.937], [-9.072, -6.559, -11.958], [-2.811, -0.145, -11.661], [-8.321, -1.12, -11.559], [-2.853, -2.892, -10.708], [-5.676, -1.819, -10.365], [-5.236, -6.535, -10.09], [-10.71, -6.451, -9.964], [-6.245, -4.163, -9.164], [-2.198, -4.085, -8.94], [-2.082, -0.234, -8.929], [-6.156, -0.11, -8.513], [-0.05, -0.075, -7.337], [-4.001, 0.054, -7.26], [-8.277, -4.102, -7.565], [-4.27, -4.154, -7.418], [-4.195, -6.26, -5.928], [-8.334, -6.142, -5.929], [-8.356, -2.151, -5.89], [-4.172, -2.103, -5.877], [-6.262, -2.087, -4.428], [-2.087, -2.087, -4.428], [-6.262, -6.262, -4.428], [-10.436, -6.262, -4.428], [-10.436, -8.349, -2.952], [-6.262, -8.349, -2.952], [-6.262, -4.174, -2.952], [-2.087, -4.174, -2.952], [-4.174, -4.174, -1.476], [-8.349, -4.174, -1.476], [0.0, 0.0, -1.476], [-4.174, 0.0, -1.476], [-4.174, -2.087, 0.0], [-8.349, -2.087, 0.0], [-4.174, -6.262, 0.0], [-8.349, -6.262, 0.0], [-10.436, -6.262, 1.476], [-6.262, -6.262, 1.476], [-6.262, -2.087, 1.476], [-2.087, -2.087, 1.476], [-2.087, -4.174, 2.952], [-6.262, -4.174, 2.952], [-10.436, -8.349, 2.952], [-6.262, -8.349, 2.952], [-4.174, 0.0, 4.428], [0.0, 0.0, 4.428], [-4.174, -4.174, 4.428], [-8.349, -4.174, 4.428], [-8.368, -6.252, 5.879], [-4.141, -6.246, 5.902], [-4.171, -2.089, 5.911], [-8.402, -2.084, 5.943], [-2.145, -2.084, 7.486], [-6.267, -2.045, 7.352], [-10.41, -6.265, 7.408], [-6.268, -6.233, 7.301], [-2.212, -4.224, 8.923], [-6.22, -8.248, 8.812], [-6.155, -0.021, 8.946], [-6.466, -4.1, 8.925], [-4.405, -5.033, 10.139], [-4.104, -7.915, 10.324], [-8.223, -7.576, 10.318], [-8.583, -4.173, 10.571], [-6.017, -2.345, 11.064], [-3.578, -1.866, 11.157], [-1.291, -1.282, 12.312], [-8.212, -6.05, 12.34], [-2.798, -4.043, 12.452], [-6.751, -7.428, 12.922], [-7.118, -1.129, 13.121], [-10.075, -6.485, 13.047], [-5.412, -4.004, 13.042], [-4.231, -6.835, 13.373], [-4.306, -1.137, 13.606], [-8.137, -3.778, 13.607], [-6.318, -5.625, 14.256], [-2.077, -2.643, 14.563], [-10.52, -7.966, 14.637], [-6.199, -2.46, 14.759], [-2.192, 0.043, 14.848], [-10.473, -5.275, 14.816], [-8.375, -6.688, 15.31], [-8.434, -1.146, 15.448], [-4.186, -4.056, 15.399], [-6.887, -3.979, 16.944], [-11.11, -6.711, 16.986], [-2.821, -1.237, 16.992], [-5.717, -1.136, 17.004], [-9.766, -3.911, 16.974], [-5.694, -6.769, 16.91], [-4.199, -3.955, 18.581], [-8.385, -6.706, 18.556], [-8.413, -1.174, 18.616], [-6.31, -5.34, 19.265], [-10.454, -8.115, 19.283], [-2.132, -2.556, 19.36], [-6.297, -2.543, 19.238], [-10.456, -5.324, 19.33], [-6.311, -8.116, 19.274], [-8.355, -3.932, 20.102], [-4.2, -6.722, 19.989], [-4.201, -1.16, 20.053], [-6.921, -6.664, 21.633], [-6.922, -1.193, 21.631], [-2.736, -3.916, 21.658], [-5.608, -3.917, 21.711], [-9.835, -6.713, 21.688], [-1.484, -1.129, 21.714]]}}], "notes_on_the_results": {"notes": ["in cells 1 and 2 the two interfaces together are rich in the semiconductor's anions, as the search could choose among a face's endings and add atoms; a real contact with fewer to draw on could have another barrier", "the relaxation of cell 2 stopped before it had settled, so those values aren't a fully relaxed interface's", "at electron barriers under 0.09 eV the Fermi level is inside r²SCAN's own conduction band, whose electrons may hold the barrier up", "in all of its cells the two crystals have mixed, so the interface isn't abrupt: the barrier there is that of the mixed layer found, and not of the contact's own crystal and face, and the interface energy includes the heat of that reaction, as far as this thin cell and short search let it go", "the search could add or remove atoms at the chemical potentials given, as if from a reservoir, and the interface energy includes what that gained; had the two crystals been their only source, with pure elements left over, the same cells would give −1.07 J/m², or less if those elements reacted in turn"]}, "run_times": ["structure search with the learned potential PET-MAD, 6 runs (92 to 177 atoms): 452 to 705 s each on 16 vCPUs (AMD EPYC, Intel Xeon).", "r²SCAN relaxation in our DFT code (120 atoms): 960 s on 16 vCPUs (AMD EPYC).", "r²SCAN single point in our DFT code, 2 runs (120 to 128 atoms): 1,185 to 4,415 s each on 60 vCPUs (AMD EPYC).", "r²SCAN relaxation in our DFT code, 2 runs (92 to 128 atoms): 1,971 to 7,062 s each on 16 vCPUs (AMD EPYC).", "a step, with no result: 5,543 s on 60 vCPUs (AMD EPYC).", "a step, with no result: 12,413 s on 16 vCPUs (AMD EPYC)."]}